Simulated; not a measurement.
{"formula": "Na3Ag2HP4O14", "space_group": "P-1", "property": "band gap", "method": {"name": "HSE06, without phonons or spin–orbit coupling", "program": "dft", "known_error": "We have no test on such magnets, and in our tests on 44 magnetic insulators of 3d metals HSE06 missed the measured gap by 0.7 eV on average."}, "notes": ["Whether the gap is direct is judged in the zone of the magnetic cell, which is twice as large as the crystal's primitive cell and folds its bands.", "The remaining notes are on the crystal's structure and ground state.", "r²SCAN can choose the wrong magnetic order, or give one to a crystal that really has none."], "values": {"band_gap_eV": 2.4, "gap_type": "indirect, but nearly direct", "least_direct_gap_eV": 2.42, "sizes_of_the_largest_moments_within_atomic_spheres_μB": {"Ag": 0.54}}, "structure": {"cell": {"a": 5.269, "b": 5.324, "c": 12.977, "alpha": 94.72, "beta": 97.23, "gamma": 119.26}, "sites": [["Na", "1a", 0, 0, 0], ["Na", "2i", 0.3413, 0.1805, 0.5315], ["Ag", "2i", 0.2613, 0.052, 0.2676], ["H", "1c", 0, 0.5, 0], ["P", "2i", 0.0567, 0.5639, 0.6427], ["P", "2i", 0.2567, 0.5718, 0.8635], ["O", "2i", 0.021, 0.2284, 0.4044], ["O", "2i", 0.0976, 0.6537, 0.7686], ["O", "2i", 0.1201, 0.2411, 0.846], ["O", "2i", 0.1922, 0.7572, 0.3858], ["O", "2i", 0.1885, 0.6828, 0.9623], ["O", "2i", 0.3553, 0.6016, 0.6235], ["O", "2i", 0.4135, 0.2721, 0.1375]], "relaxed_in": "r²SCAN", "starting_structure": "a calculated one from the Open Quantum Materials Database"}, "ground_state": {"method": "r²SCAN", "program": "dft", "energy_above_hull_meV_per_atom": 12, "band_gap_eV": 0.98, "magnetic_order": "antiferromagnetic"}, "run_times": {"this_property": ["HSE06 single point with band energies (48 atoms, 16 k-points, bands at 5 k-points, spin-polarised): 94 s on 32 vCPUs (Intel Xeon)."]}}